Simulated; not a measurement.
{"formula": "FeN", "space_group": "P6_3/mmc", "property": "magnetocrystalline anisotropy and orbital moments", "method": {"name": "r²SCAN with spin–orbit coupling, in the projected form, by second variation, summed by tetrahedra", "program": "dft", "known_error": "On 20 ferromagnetic metals in our tests, given their measured structures and orders, it had the measured easy direction for 16 and the anisotropy constant within a factor of two for 10, but another order can reverse its sign. r²SCAN has no unique form for spins that can tilt. On 60 random magnets with small cells, in the DFT code but with smearing, older PAW data and coarser k-meshes, the spin–orbit part in its multicollinear form, which we trust less, differed from the projected form's by a median of 21%, and had the other sign for 6. In the projected form, second variation came within 10% of self-consistent runs for 56 of the 58 of those that had both."}, "notes": ["In the calculated order, spins are opposed in all of the Fe–Fe pairs at 2.52 Å and in none at 2.82 Å. The real crystal's pattern can be another.", "The anisotropy is for 0 K, and includes the dipolar energy. We haven't tested the orbital moments against measurements.", "The remaining notes are on the crystal's structure and ground state.", "A real form can lie above another if it is made at high pressure or temperature. DFT can also misrank two forms, as r²SCAN puts rutile above anatase, and hcp Co above bcc.", "r²SCAN can give a metal moments that are too large, or that the real one lacks, and can choose the wrong order."], "values": {"anisotropy_constant_MJ_per_m3": -1.52, "anisotropy_energy_meV_per_magnetic_atom": -0.16, "easy_plane_at_right_angles_to": "c", "direction_is_clear_of_the_k_point_error": true, "orbital_moments_μB": {"spins along c": {"Fe": 0.033}, "spins along a": {"Fe": 0.023}}}, "structure": {"cell": {"a": 2.819, "c": 5.039}, "sites": [["Fe", "2a", 0, 0, 0], ["N", "2c", "1/3", "2/3", 0.25]], "relaxed_in": "r²SCAN", "starting_structure": "a calculated one from the Materials Project"}, "ground_state": {"method": "r²SCAN", "program": "dft", "energy_above_hull_meV_per_atom": 172, "magnetic_order": "antiferromagnetic"}, "notes_on_the_results": {"notes": ["Spin–orbit coupling is added to the collinear state by second variation. In r²SCAN the spin moments within atomic spheres are Fe ±2.90 μB.", "The spins lie in the plane at right angles to c. Along c they cost 0.165 meV per magnetic atom more, so K = −1.52 MJ/m³, to within about 0.02 from the k-points and how they are summed.", "In meV per magnetic atom, the energy along a less that along c is made of +0.020 from spin–orbit coupling in second variation with smearing, +0.004 from removing the smearing and −0.188 from the dipolar fields between the atoms (without a sample's shape). Half the change in each element's spin–orbit energy is Fe +0.014, N +0.004. That splits what two elements cause together equally between them, and would add up to the first part if second order were exact.", "Orbital moments are means over a site's atoms, projected on orthogonalised (Löwdin) atomic orbitals, in second variation, and positive where parallel to the atom's spin.", "The dipolar part is summed over the spin density of the run without spin–orbit coupling. It leaves out each atom's field on itself, taking an atom to be all the points that lie nearest to it.", "In its projected form, r²SCAN sees the spin density only along the direction that is being tested, so a tilt of the spins away from that direction has no exchange field.", "The finest k-mesh has 10,816 points. The directions' energies are summed on it by tetrahedra, which have no smearing but converge more slowly with the k-mesh. The density, the spin and orbital moments and the elements' shares have a Gaussian smearing of 0.1 eV. The PAW data and the cutoff, of 561 eV, are the defaults of the DFT code.", "The remaining notes are on the crystal's structure and ground state.", "The crystal lies 172 meV per atom above another structure of this formula, a measured one (COD 1535284) in space group F-43m."]}, "run_times": {"this_property": ["r²SCAN single point (4 atoms, 1,352 k-points, spin-polarised): 51 s on 4 vCPUs (Intel Xeon).", "NumPy and SciPy, dipolar sum over the spin density: 4 s on 4 vCPUs (Intel Xeon).", "r²SCAN single point with force-theorem magnetic anisotropy, continued from the converged state (4 atoms, 1,352 k-points, 10,816-point k-mesh for the non-self-consistent bands, spin-polarised): 5.7 min on 4 vCPUs (Intel Xeon).", "Together these used 26 vCPU-minutes."]}}